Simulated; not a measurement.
{"formula": "C17H18O3S", "space_group": "P-1", "property": "relaxed structure and formation energy", "method": {"name": "r²SCAN+rVV10", "program": "dft", "known_error": "On molecular and organic crystals with hydrogen in our tests, none with a Hubbard U, it put 14 formation energies 0.1 eV per atom below their measured enthalpies, and made volumes 5% too small, on average. Its competing phases and elements may have used any of our builds. Put on one zero, their energies agreed within 0.13 meV per atom in nine of ten, but about one magnetic run in fifty ended in another state."}, "notes": ["The hull is built from a list of measured and predicted phases of these elements, in the same method. Most of those were relaxed by a learned potential and then loosely by DFT, which in a few left the potential's cell as it was.", "The formation energy leaves out zero-point energy, which matters with so much hydrogen.", "The cohesive energy is relative to free atoms, and not to free molecules.", "An organic compound can lie far above the hull and still keep, since its bonds change only over high barriers.", "The groups are judged by their atoms' distances, and leave out bonds to metals.", "A label such as C1 counts that element's sites, in the structure's order.", "The formation energy is relative to graphite, H₂ molecules, O₂ molecules and orthorhombic S₈.", "Our list of phases has no other structure of this formula, so none was compared.", "In a crystal of molecules, the gap in r²SCAN+rVV10 was typically 35 to 45% narrower than by G₀W₀ in our tests."], "structure": {"cell": {"a": 9.588, "b": 9.707, "c": 9.861, "alpha": 110.57, "beta": 105.67, "gamma": 112.33}, "sites": [["C", "2i", 0.0144, 0.2279, 0.1166], ["C", "2i", 0.0961, 0.8854, 0.7323], ["C", "2i", 0.1141, 0.4144, 0.8511], ["C", "2i", 0.121, 0.0037, 0.6779], ["C", "2i", 0.1513, 0.7706, 0.6878], ["C", "2i", 0.1933, 0.5251, 0.0197], ["C", "2i", 0.2041, 0.0095, 0.5831], ["C", "2i", 0.2068, 0.4297, 0.7644], ["C", "2i", 0.236, 0.7783, 0.5929], ["C", "2i", 0.2627, 0.8975, 0.5408], ["C", "2i", 0.3086, 0.6644, 0.5583], ["C", "2i", 0.3657, 0.6521, 0.1036], ["C", "2i", 0.3609, 0.1166, 0.2739], ["C", "2i", 0.3785, 0.5589, 0.8498], ["C", "2i", 0.4219, 0.0797, 0.1489], ["C", "2i", 0.4592, 0.6687, 0.0185], ["C", "2i", 0.4804, 0.7414, 0.7034], ["H", "2i", -0.0202, 0.3148, 0.7857], ["H", "2i", 0.0714, 0.1952, 0.0382], ["H", "2i", 0.1025, 0.7821, 0.9538], ["H", "2i", 0.1043, 0.3591, 0.2216], ["H", "2i", 0.0766, 0.0912, 0.7137], ["H", "2i", 0.1224, 0.5118, 0.0878], ["H", "2i", 0.1331, 0.6778, 0.7286], ["H", "2i", 0.1474, 0.3418, 0.6335], ["H", "2i", 0.2261, 0.1044, 0.5444], ["H", "2i", 0.2197, 0.539, 0.5397], ["H", "2i", 0.247, 0.1229, 0.244], ["H", "2i", 0.3284, 0.9007, 0.4672], ["H", "2i", 0.3495, 0.0618, 0.0321], ["H", "2i", 0.3839, 0.0711, 0.3586], ["H", "2i", 0.4202, 0.6184, 0.4227], ["H", "2i", 0.4274, 0.7355, 0.2354], ["H", "2i", 0.4053, 0.2362, 0.9163], ["H", "2i", 0.4825, 0.0053, 0.1434], ["O", "2i", 0.0218, 0.896, 0.8316], ["O", "2i", 0.3263, 0.639, 0.4153], ["O", "2i", 0.4163, 0.4185, 0.5896], ["S", "2i", 0.492, 0.4135, 0.2507]], "relaxed_in": "r²SCAN+rVV10", "before_relaxation": {"source": "a measured one from the Crystallography Open Database", "space_group": "P-1", "cell": {"a": 9.812, "b": 9.873, "c": 10.009, "alpha": 110.35, "beta": 105.51, "gamma": 111.89}, "sites": [["C", "2i", 0.0108, 0.2244, 0.1259], ["C", "2i", 0.1033, 0.8866, 0.7278], ["C", "2i", 0.1243, 0.4195, 0.8493], ["C", "2i", 0.1291, 0.0003, 0.6743], ["C", "2i", 0.1594, 0.7774, 0.6877], ["C", "2i", 0.1972, 0.5226, 0.0105], ["C", "2i", 0.2109, 0.0065, 0.5834], ["C", "2i", 0.2163, 0.4384, 0.7672], ["C", "2i", 0.2436, 0.7831, 0.5958], ["C", "2i", 0.2671, 0.8959, 0.5426], ["C", "2i", 0.3131, 0.6687, 0.563], ["C", "2i", 0.3601, 0.6465, 0.0929], ["C", "2i", 0.3672, 0.1256, 0.2781], ["C", "2i", 0.3794, 0.5628, 0.8486], ["C", "2i", 0.4228, 0.0842, 0.1547], ["C", "2i", 0.4524, 0.6663, 0.0127], ["C", "2i", 0.4789, 0.7396, 0.7025], ["H", "2i", 0.013, 0.327, 0.791], ["H", "2i", 0.064, 0.202, 0.063], ["H", "2i", 0.085, 0.776, 0.931], ["H", "2i", 0.087, 0.338, 0.219], ["H", "2i", 0.088, 0.07, 0.701], ["H", "2i", 0.136, 0.511, 0.07], ["H", "2i", 0.144, 0.695, 0.715], ["H", "2i", 0.173, 0.375, 0.664], ["H", "2i", 0.228, 0.084, 0.544], ["H", "2i", 0.239, 0.561, 0.55], ["H", "2i", 0.269, 0.134, 0.253], ["H", "2i", 0.316, 0.894, 0.475], ["H", "2i", 0.363, 0.072, 0.052], ["H", "2i", 0.387, 0.086, 0.355], ["H", "2i", 0.399, 0.611, 0.425], ["H", "2i", 0.414, 0.721, 0.208], ["H", "2i", 0.436, 0.245, 0.938], ["H", "2i", 0.473, 0.019, 0.151], ["O", "2i", 0.0259, 0.8958, 0.8224], ["O", "2i", 0.3275, 0.6408, 0.4201], ["O", "2i", 0.4251, 0.4307, 0.6007], ["S", "2i", 0.4918, 0.4077, 0.2479]]}}, "values": {"formation_energy_eV_per_atom": -0.128, "energy_above_hull_meV_per_atom": 217, "cohesive_energy_eV_per_atom": 4.86, "band_gap_eV": 3.65, "gap_is_direct": true, "least_direct_gap_eV": 3.65, "density_g_per_cm3": 1.43, "volume_Å3_per_atom": 9.02, "magnetic_order": "none", "covalent_groups_of_non_metals_per_formula_unit": {"C17H18O3S": 1}, "dimensions_of_bonding": 0, "is_polar": false, "nearest_neighbours_Å": {"H–O": 0.98, "C–H": 1.08, "C–O": 1.36, "C–C": 1.38, "O–S": 1.51}, "neighbours": {"C1": "3 H at 1.09 Å and 1 O at 1.43 Å", "C2": "1 O at 1.36 Å and 2 C at 1.39 and 1.40 Å", "C3, C4, C5, C6, C7, C8, C10, C12 and C16": "1 H at 1.08 to 1.09 Å and 2 C at 1.38 to 1.40 Å (C–C–C 118 to 120°)", "C9": "3 C (1 at 1.39, 1 at 1.40 and 1 at 1.51 Å)", "C11": "1 H at 1.10 Å, 1 O at 1.41 Å and 2 C at 1.51 and 1.54 Å", "C13 and C15": "2 H at 1.08 Å (115° apart) and 2 C at 1.49 to 1.51 Å (C–C–C 60°)", "C14": "2 C at 1.39 Å (122° apart) and 1 S at 1.79 Å", "C17": "3 C (1 at 1.50, 1 at 1.51 and 1 at 1.54 Å) and 1 S at 1.80 Å", "H1, H2, H3, H4, H5, H6, H7, H8, H9, H10, H11, H12, H13, H14, H16, H17 and H18": "1 C at 1.08 to 1.10 Å", "H15": "1 O at 0.98 Å, facing 1 O at 1.76 Å (O–H···O 172°)", "O1": "2 C at 1.36 and 1.43 Å (118° apart)", "O2": "1 H at 0.98 Å and 1 C at 1.41 Å", "O3": "1 S at 1.51 Å", "S": "1 O at 1.51 Å and 2 C at 1.79 and 1.80 Å"}, "lowest_mixture_of_other_formulas": [{"formula": "CH4", "space_group": "I-43m", "share_of_atoms": 0.385, "formation_energy_eV_per_atom": -0.258, "structure_is_from": "the Materials Project"}, {"formula": "C", "share_of_atoms": 0.359}, {"formula": "H2O", "space_group": "R-3", "share_of_atoms": 0.231, "formation_energy_eV_per_atom": -1.067, "structure_is_from": "the Materials Project"}, {"formula": "S", "share_of_atoms": 0.026}], "energy_above_that_mixture_meV_per_atom": 217}, "measured": ["Measured at an unlisted temperature: a = 9.812 Å, b = 9.873 Å, c = 10.009 Å, α = 110.35°, β = 105.51° and γ = 111.89° (Thinapong et al., Acta Crystallographica C, 1993; COD 2002045). The relaxed volume is 6.3% smaller. In the measured cell, the relaxed fractional coordinates put every atom but H within 0.12 Å of its measured place, and every H within 0.31 Å. A measured place of H is often rough, above all where it was found with X-rays, which hardly see H and put it too near the atom that it is bonded to."], "notes_on_the_results": {"notes": ["DFT reaches this structure both by itself and after a learned potential has taken the relaxation's first steps. No distortion of lower symmetry was looked for, except any that an order of spins or orbitals brings, so the crystal may be unstable against one.", "Its volume ends 6% smaller than in the measured structure from which it began. The calculation leaves out thermal and zero-point expansion.", "The strongest bonds, judged by their lengths, form separate C₁₇H₁₈O₃S groups, and the shortest contact between those is H–O at 1.76 Å. Between atoms other than H it is O–O at 2.74 Å.", "No moments survive from a start with parallel spins.", "The band gap is direct, at the zone-boundary point k = (0.5, 0, −0.5). The valence bands are as high at a point near k = (0.29, −0.54, 0.14), to within 0.01 eV. Here k is in the reciprocal axes of the conventional cell."]}, "run_times": {"relaxation_and_ground_state": ["The learned potential PET-MAD, first guess at the structure, which DFT may not use (78 atoms): 1.7 min on 4 vCPUs (AMD EPYC).", "r²SCAN+rVV10 single point, 2 runs (78 atoms, 18 k-points, spin-polarised): 23 to 44 s each on 16 vCPUs (Intel Xeon).", "r²SCAN+rVV10 relaxation, 3 runs (78 atoms): from 20 s (4×4×4 k-mesh, 2 steps) to 48 s (18 k-points, 13 steps) on 16 vCPUs (AMD EPYC), summing to 93 s.", "r²SCAN+rVV10 single point with band energies, 2 runs (78 atoms, 3×3×3 k-mesh): 31 s (bands at 37 k-points) and 41 s (bands at 81 k-points) on 16 vCPUs (AMD EPYC).", "Together these used 69 vCPU-minutes."]}}